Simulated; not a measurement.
{"formula": "TiVF6", "space_group": "Fm-3m", "property": "band gap and magnetic moments under pressure", "method": {"name": "r²SCAN+U (U = 1.4 eV on Ti and 1 eV on V), from cells of slightly less and more volume with the shape and atoms relaxed, at 0 K", "program": "dft", "known_error": "In our tests of r²SCAN on nine mostly stiff crystals without moments, the gap's dE/d ln V was on average 1.0 eV from the measured one and its dE/dP 7 meV per GPa, though a soft crystal's error per GPa can be many times that, and those tests say nothing of a magnet's slopes."}, "notes": ["The remaining notes are on the crystal's structure and ground state.", "In our tests on five chlorides and bromides, the gap in r²SCAN with a U was up to 1.5 eV too narrow. We have tested no fluoride, whose gap may be several eV too narrow.", "r²SCAN+U can choose the wrong magnetic order, or give one to a crystal that really has none."], "caution": "The crystal's structure or ground state is in some doubt; see the notes after the results.", "values": {"gap_slope_with_pressure_meV_per_GPa": -21.2, "gap_slope_with_log_volume_eV": 1.96, "least_direct_gap_slope_with_log_volume_eV": 1.75, "log_moment_slope_with_log_volume": 0.0, "hydrostatic_bulk_modulus_GPa": 92.3}, "structure": {"cell": {"a": 7.827}, "sites": [["Ti", "4a", 0, 0, 0], ["V", "4b", 0.5, 0.5, 0.5], ["F", "24e", 0.2411, 0, 0]], "relaxed_in": "r²SCAN+U (U = 1.4 eV on Ti and 1 eV on V)", "starting_structure": "a guess, made by putting other elements into another crystal's structure, and relaxing or resizing it with learned potentials"}, "ground_state": {"method": "r²SCAN+U", "program": "dft", "energy_above_hull_meV_per_atom": 0, "band_gap_eV": 0.74, "magnetic_order": "ferromagnetic", "kind_of_order_is_decided_in_this_method": false}, "notes_on_the_results": {"notes": ["With 2% less and more volume (steps of 0.02 in ln V), and the shape and atoms relaxed, in the same magnetic order, the pressure changes by +1.96 and −1.74 GPa, which is a bulk modulus of 92.3 GPa.", "The r²SCAN+U gap changes by −36 meV when squeezed and by +43 meV when stretched, so dE/d ln V is 1.96 eV and dE/dP is −21.2 meV per GPa.", "The least direct gap changes by −31 meV when squeezed and by +39 meV when stretched, so its dE/d ln V is 1.75 eV and its dE/dP is −18.9 meV per GPa.", "The integral of the spin density's size, which is 0.39 μB per atom, changes by −0.01% when squeezed and by −0.01% when stretched, so d ln m/d ln V is 0.00. The net moment doesn't change.", "The remaining notes are on the crystal's structure and ground state.", "The magnetic order is undecided, since the lowest states are too close to rank with confidence."]}, "run_times": {"this_property": ["r²SCAN+U relaxation in a fixed cell, 3 runs (8 atoms, 7×7×7 k-mesh, spin-polarised): from 10 s (1 step) to 20 s (3 steps) on 4 vCPUs (AMD EPYC), summing to 42 s.", "r²SCAN+U single point with band energies, 3 runs (8 atoms, 7×7×7 k-mesh, bands at 22 k-points, spin-polarised): 7 to 8 s each on 4 vCPUs (AMD EPYC), summing to 23 s.", "Together these used 4.3 vCPU-minutes."]}}